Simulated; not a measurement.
{"formula": "ZnGa2Se4", "space_group": "I-4", "property": "the band gap in LAK, TASK, mTASK or HLE17, semilocal stand-ins for a hybrid", "method": {"name": "a meta-GGA made for gaps, starting from the crystal as relaxed in r²SCAN", "program": "VASP 6.6.1", "settings": {"functional": "LAK"}, "run_in": "LAK", "in_general": "Each meta-GGA is self-consistent on the ground state's structure and magnetic order, without spin–orbit coupling. Against measured gaps, our mean signed errors for s–p semiconductors and for insulators over 4.5 eV were: TASK +0.1 and −0.5 eV, mTASK +0.4 and +0.5, LAK −0.2 and −2.4, HLE17 −0.3 and −1.7, and r²SCAN −0.6 and −2.5. All were low for oxides with empty d shells, and TASK averaged −0.7 in oxides and fluorides. VASP gives the levels, and our own scripts find the band edges. Any check in GPAW calls Libxc through a wrapper of our own for LAK and HLE17, and makes some of its PAW files afresh."}, "values": {"band_gap_in_LAK_in_eV": 2.42, "excess_of_the_least_direct_gap_over_the_band_gap_in_LAK_in_eV": 0}, "structure": {"cell": {"a": 5.569, "c": 10.929}, "sites": [["Zn", "2a", 0, 0, 0], ["Ga", "2b", 0, 0, 0.5], ["Ga", "2c", 0, 0.5, 0.25], ["Se", "8g", 0.2362, 0.257, 0.6322]], "relaxed_in": "r²SCAN", "starting_structure": "a calculated one from the Materials Project"}, "notes_on_the_results": {"notes": ["Band gap in LAK, by VASP, on the structure that r²SCAN gave: 2.42 eV, direct, at Γ.", "Band gap in r²SCAN itself, by our DFT code in the ground state: 2.04 eV, direct, at Γ."]}, "run_times": {"this_calculation": ["VASP, LAK ground state and band-edge search (7 atoms, 4×4×4 k-mesh): 1.8 min on 16 vCPUs (Intel Xeon)."]}}